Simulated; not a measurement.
{"formula": "Ag3SbS4", "space_group": "Pmn2_1", "property": "band gap", "method": {"name": "HSE06, without phonons or spin–orbit coupling, but for the values that name the coupling", "program": "dft", "known_error": "In our tests on 80 compounds of Cu or Ag, HSE06 missed the measured gap by 0.35 eV on average, and was usually too narrow."}, "notes": ["The change that spin–orbit coupling makes to the gap is from HSE06 made self-consistent with it."], "values": {"band_gap_eV": 1.19, "gap_type": "direct", "valence_top_at": "Γ", "conduction_bottom_at": "Γ", "least_direct_gap_eV": 1.19, "band_gap_with_spin_orbit_eV": 1.18, "least_direct_gap_with_spin_orbit_eV": 1.18}, "structure": {"cell": {"a": 8.063, "b": 7.106, "c": 6.762}, "sites": [["Ag", "2a", 0, 0.1532, 0], ["Ag", "4b", 0.2424, 0.3209, 0.4792], ["Sb", "2a", 0, 0.8233, 0.4928], ["S", "2a", 0, 0.1339, 0.6206], ["S", "2a", 0, 0.8206, 0.1428], ["S", "4b", 0.2404, 0.6618, 0.6065]], "relaxed_in": "r²SCAN", "starting_structure": "a calculated one from the Open Quantum Materials Database"}, "ground_state": {"method": "r²SCAN", "program": "dft", "energy_above_hull_meV_per_atom": 9, "band_gap_eV": 0.52, "band_gap_with_spin_orbit_eV": 0.51, "magnetic_order": "none"}, "run_times": {"this_property": ["HSE06 single point with band energies (16 atoms, 54 k-points, bands at 1 k-point): 47 s on 16 vCPUs (AMD EPYC).", "HSE06 single point (16 atoms, 12 k-points): 14 s on 16 vCPUs (AMD EPYC).", "HSE06+SOC single point (16 atoms, 12 k-points): 98 s on 16 vCPUs (AMD EPYC).", "Together these used 42 vCPU-minutes."]}}